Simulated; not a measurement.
{"formula": "CaCO3", "space_group": "Pnma", "property": "the electronic and static permittivities, Born charges and optical vibrations at Γ", "method": {"name": "a repeat of the dielectric response, starting from the crystal as relaxed in r²SCAN", "program": "VASP 6.6.1", "run_in": "r²SCAN", "the_first_calculation_was_run_in": "r²SCAN", "as_run": ["VASP calculated the response to a field from finite fields, and the vibrations at Γ from displacements in r²SCAN, for the crystal as our DFT code relaxed it."], "by_quantity": ["birefringence: r²SCAN, of the electrons alone, at long wavelengths; in size", "refractive index: r²SCAN, of the electrons alone, at long wavelengths"], "the_first_calculation_in_general": "Perturbation theory gives the electronic permittivity and, except in most magnets, the Born charges. Where it can't take the ground state's functional, another stands in. Harmonic vibrations give the ions' part. Against measurements, r²SCAN's electronic permittivity was typically 5% off (HSE06's 2%), at worst 31% high or 66% low, and the top frequency 3%. Across 120 crystals, r²SCAN's static permittivity was typically 4% off below 20, and 21% above. Our DFT code gives the electrons' response and force constants. A repeat uses VASP. Our own scripts take slopes where runs give only forces or Berry phases, impose symmetry and sum rules, find the modes, and apply Gonze and Lee's formulas.", "caveats": ["VASP's response to a field is on a fixed k-mesh, and unlike our DFT code's has no test of its own error."]}, "notes": ["VASP calculated the response to a field from finite fields, and the vibrations at Γ from displacements in r²SCAN, for the crystal as our DFT code relaxed it.", "VASP's response to a field is on a fixed k-mesh, and unlike our DFT code's has no test of its own error. We set its finite fields up to 2.5 times as strong as those from which VASP warns of tunnelling."], "structure": {"cell": {"a": 5.695, "b": 4.956, "c": 7.945}, "sites": [["Ca", "4c", 0.2404, 0.25, 0.0848], ["C", "4c", 0.0866, 0.25, 0.7377], ["O", "4c", 0.0972, 0.25, 0.5769], ["O", "8d", 0.0884, 0.0258, 0.8195]], "relaxed_in": "r²SCAN", "starting_structure": "a measured one from the Crystallography Open Database"}, "values": {"electronic_permittivity": 2.76, "static_permittivity": 9.2, "refractive_index": 1.662, "birefringence": 0.159, "lowest_optical_vibration_at_Γ_in_cm⁻¹": 94, "highest_vibration_at_Γ_without_the_longitudinal_shift_in_cm⁻¹": 1583, "highest_vibration_at_Γ_with_the_longitudinal_shift_in_cm⁻¹": 1594}, "notes_on_the_results": {"notes": ["Electronic permittivity ε∞, with the ions held: 2.42 along a, 2.93 along b and 2.94 along c, with a mean of 2.76. Well below the gap and above the vibrations, the mean gives a refractive index of 1.662, and the birefringence is 0.159.", "Born charges in e, as means over directions: Ca +2.47, C +2.05 (principal values +0.45, +2.81 and +2.89), O1 −1.48 (principal values −2.30, −1.24 and −0.91), O2 −1.52 (principal values −2.34, −1.30 and −0.91).", "Static permittivity, with the ions free and the cell held: 6.89 along a, 12.3 along b and 8.36 along c, with a mean of 9.18. Of the 6.42 that the ions add to the mean, 1.86 comes from the vibration at 213 cm⁻¹ (kinetic energy 52% Ca and 43% O), 1.34 from that at 209 cm⁻¹ (59% Ca and 32% O) and 1.08 from that at 94 cm⁻¹ (91% O). The polar vibrations' mean frequency, weighted by what each adds and taken over inverse squares, is 167 cm⁻¹.", "Optical vibrations at Γ, without the longitudinal shift, run from 94 to 1583 cm⁻¹, and number 57. The lowest one's kinetic energy is 91% O, and the highest one's 71% C and 29% O. With the field that a long polar wave brings, the highest frequency in any direction is 1594 cm⁻¹."]}, "run_times": {"this_calculation": ["VASP, r²SCAN finite-field permittivity and Born charges with their ground state (20 atoms, 48 k-points): 29 min on 16 vCPUs (AMD EPYC).", "VASP, r²SCAN forces in one displaced cell for Γ phonons, 18 runs (20 atoms, 54 k-points): 83 s to 3.3 min each on 16 vCPUs (AMD EPYC), summing to 45 min.", "Together these used 20 vCPU-hours."]}}